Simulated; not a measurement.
{"formula": "Eu(SCN)2", "space_group": "C2/c", "property": "electronic permittivity and Born charges", "method": {"name": "HSE06 perturbation theory, with the ions held, on the structure from r²SCAN, in its magnetic order", "program": "dft", "known_error": "In our tests of HSE06 on 15 magnetic insulators, beside four in which it gave no value or didn't finish, the electronic permittivity was typically 6% from the measured one, and no crystal's mean error was much over 10%, except in two compounds of Eu, whose values were 20 and 51% too high."}, "notes": ["The indices and the reflectance, at normal incidence, hold well below the gap and above the vibrations, and the polarisability is by Clausius and Mossotti's relation. A single permittivity is a mean over directions, and the single index and the reflectance follow from the mean electronic permittivity. The principal indices are listed lowest first, and the birefringence is their spread.", "Tensors have x along a and y in the plane of a and b, and a Born tensor is that of the atom at its site's listed position, with a row for each direction of the field.", "The structure's stability wasn't tested in HSE06.", "The remaining notes are on the crystal's structure and ground state.", "r²SCAN can make the volume of a compound of divalent Eu 5% too small.", "r²SCAN puts europium's filled 4f states too high, so the real gap may be much wider than r²SCAN's.", "r²SCAN can choose the wrong magnetic order, or give one to a crystal that really has none."], "caution": "Some of these results are doubtful; see the notes after them.", "structure": {"cell": {"a": 9.819, "b": 6.549, "c": 8.029, "beta": 90.67}, "sites": [["Eu", "4e", 0, 0.0933, 0.25], ["C", "8f", 0.1178, 0.361, 0.8963], ["N", "8f", 0.0579, 0.2183, 0.9477], ["S", "8f", 0.2021, 0.4467, 0.3228]], "relaxed_in": "r²SCAN", "starting_structure": "a measured one from the Crystallography Open Database"}, "values": {"electronic_permittivity": 3.64, "refractive_index": 1.91, "principal_refractive_indices": [1.704, 1.948, 2.055], "birefringence": 0.351, "reflectance_below_the_gap": 0.098, "electronic_polarisability_Å3_per_formula_unit": 14.4, "electronic_permittivity_tensor": [[3.55, 0, -0.4], [0, 4.22, 0], [-0.4, 0, 3.15]], "born_charges_e": [{"site": "Eu", "mean": 2.76, "tensor": [[2.66, 0, -0.19], [0, 3.06, 0], [-0.17, 0, 2.55]]}, {"site": "C", "mean": 1.05, "tensor": [[0.78, 1.24, -0.6], [1.29, 1.9, -0.92], [-0.6, -0.92, 0.47]]}, {"site": "N", "mean": -1.53, "tensor": [[-1.14, -0.9, 0.38], [-0.87, -2.16, 0.31], [0.39, 0.52, -1.29]]}, {"site": "S", "mean": -0.9, "tensor": [[-0.97, 0.27, 0.31], [0.31, -1.27, -0.43], [0.29, -0.41, -0.46]]}]}, "ground_state": {"method": "r²SCAN", "program": "dft", "energy_above_hull_meV_per_atom": 199, "magnetic_order": "ferromagnetic"}, "notes_on_the_results": {"notes": ["Where the gap without exact exchange is narrow or closed, as it is here, HSE06's electronic permittivity can be far off."]}, "run_times": {"this_property": ["HSE06 single point (14 atoms, 36 k-points, spin-polarised): 36 s on 16 vCPUs (Intel Xeon).", "HSE06 DFPT permittivity and Born charges with their ground state (14 atoms, 36 k-points, further k-points of its own for the field's response, spin-polarised): 8.3 min on 32 vCPUs (Intel Xeon).", "Together these used 4.6 vCPU-hours."]}}